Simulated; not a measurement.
{"formula": "LiTi3S6", "space_group": "P-3m1", "property": "plasma frequency and Fermi velocity", "method": {"name": "r²SCAN+rVV10", "program": "The DFT code and BoltzTraP2 26.3.1", "known_error": "In our tests on 28 metals, its plasma frequencies missed the measured ones by 13% in the median and were mostly too high, most of all in the magnets Fe and FeSn, at 1.7 and 2.6 times the measured."}, "notes": ["BoltzTraP2 interpolated the bands from 348 irreducible k-points. The sums over the Fermi surface are at 300 K, without spin–orbit coupling. The plasma frequency is Drude's, unscreened. All electrons are taken to have one mean free path λ, which isn't calculated. Correlations that make electrons heavier are left out."], "caution": "The crystal's structure or ground state is in some doubt; see the notes after the results.", "values": {"plasma_frequency_eV": 2.37, "rms_fermi_velocity_1e5_m_per_s": 3.3, "resistivity_times_mean_free_path_1e-16_ohm_m2": 29.7, "lowest_plasma_frequency_eV": 0.55, "highest_plasma_frequency_eV": 2.88, "resistivity_times_mean_free_path_along_best_axis_1e-16_ohm_m2": 20.2, "resistivity_times_mean_free_path_along_worst_axis_1e-16_ohm_m2": 512}, "structure": {"cell": {"a": 3.414, "c": 17.627}, "sites": [["Li", "1a", 0, 0, 0], ["Ti", "1b", 0, 0, 0.5], ["Ti", "2c", 0, 0, 0.1774], ["S", "2d", "1/3", "2/3", 0.092], ["S", "2d", "1/3", "2/3", 0.4203], ["S", "2d", "1/3", "2/3", 0.7446]], "relaxed_in": "r²SCAN+rVV10", "starting_structure": "a calculated one from the Materials Project"}, "ground_state": {"method": "r²SCAN+rVV10", "program": "dft", "energy_above_hull_meV_per_atom": 18, "magnetic_order": "none"}, "notes_on_the_results": {"notes": ["The plasma frequency is 2.88 eV in the ab plane and 0.55 along c, with a root mean square of 2.37. On their own k-mesh, these sums have 0.35 states per eV and atom at the Fermi level.", "The resistivity times λ is 20.2 × 10⁻¹⁶ Ω m² in the ab plane and 512 along c, with a harmonic mean of 29.7.", "The remaining notes are on the crystal's structure and ground state.", "The crystal's relaxation moved far from the starting structure.", "The crystal lies 18 meV per atom above another structure of this formula, one built by analogy with a form of Ti₃RuS₆, in space group R-3."]}, "run_times": {"this_property": ["r²SCAN+rVV10 single point with band energies, 5 runs (10 atoms, 288 k-points): from 6 s (bands at 150 k-points) to 17 s (bands at 320 k-points) on 16 vCPUs (AMD EPYC), summing to 53 s.", "BoltzTraP2, band interpolation and Boltzmann transport, 3 runs (10 atoms, 8 bands): from 3 s (54 irreducible k-points) to 4 s (348 irreducible k-points) on 4 vCPUs (AMD EPYC), summing to 10 s.", "Together these used 15 vCPU-minutes."]}}